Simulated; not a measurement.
{"formula": "Th2TiN4", "space_group": "Cmce", "property": "effective masses", "method": {"name": "r²SCAN without spin–orbit coupling or phonons, as the bare bands' conductivity masses, averaged over each edge's carriers at 300 K", "program": "The DFT code and BoltzTraP2 26.3.1", "known_error": "We have no test on the bands of thorium, whose masses depend strongly on the functional."}, "notes": ["A carrier's mass is the harmonic mean over directions.", "The distance to the next band is the least at one k-point, among the states within 0.1 eV of the edge.", "In reality an actinide's 5f bands are much changed by spin–orbit coupling and by correlation, which are left out, so the figures for any edge that is made of them are only a rough guide.", "Coordinates of k are in the reciprocal axes of the conventional cell."], "caution": "Some of these results are doubtful; see the notes after them.", "values": {"electron_mass_mₑ": 0.3, "electron_masses_by_direction_mₑ": {"along a": 0.19, "along c": 0.21, "along b": 9.7}, "electron_density_of_states_mass_mₑ": 0.62, "effective_density_of_conduction_states_at_300_K_per_cm3": 1.2e+19, "conduction_bottom_at": "zone-boundary point k = (0, 1, 0)", "distance_to_the_next_conduction_band_eV": 0.51, "hole_mass_mₑ": 0.34, "hole_masses_by_direction_mₑ": {"along a": 0.16, "along c": 0.4, "along b": 17}, "hole_density_of_states_mass_mₑ": 0.99, "effective_density_of_valence_states_at_300_K_per_cm3": 2.5e+19, "valence_top_at": "zone-boundary point k = (0, 1, 0)", "distance_to_the_next_valence_band_eV": 0.01}, "structure": {"cell": {"a": 5.552, "b": 12.429, "c": 5.642}, "sites": [["Th", "8f", 0, 0.141, 0.4872], ["Ti", "4a", 0, 0, 0], ["N", "8e", 0.25, 0.4837, 0.25], ["N", "8f", 0, 0.1746, 0.0609]], "relaxed_in": "r²SCAN", "starting_structure": "a calculated one from the Alexandria database"}, "ground_state": {"method": "r²SCAN", "program": "dft", "energy_above_hull_meV_per_atom": 0, "magnetic_order": "none"}, "notes_on_the_results": {"notes": ["The gap of these bands, 0.58 eV, is well under HSE06's with spin–orbit coupling, 1.10, so a light band's mass is probably too light.", "The remaining notes are on the crystal's structure and ground state.", "At its size, the gap in r²SCAN is typically 20 to 40% too narrow, by our tests, and can be under half the real one."]}, "run_times": {"this_property": ["r²SCAN single point with band energies, 6 runs (14 atoms, 120 k-points): from 7 s (bands at 62 k-points) to 13 s (bands at 320 k-points) on 16 vCPUs (AMD EPYC), summing to 61 s.", "BoltzTraP2, band interpolation and Boltzmann transport (14 atoms, 3 bands, 627 irreducible k-points): 19 s on 4 vCPUs (Intel Xeon).", "Together these used 18 vCPU-minutes."]}}